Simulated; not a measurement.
{"formula": "Ba4PdPtCl2", "space_group": "P2/m", "property": "band gap", "method": {"name": "HSE06, without phonons or spin–orbit coupling", "program": "dft", "known_error": "In our tests HSE06 closed several narrow gaps, of up to 0.3 eV, and an optical one of 0.75 eV. A zero can also be false where the real crystal has a lower symmetry."}, "notes": ["The calculation keeps the crystal's symmetry, so it could miss a gap that needs orbitals or charges to order, or atoms to pair."], "structure": {"cell": {"a": 7.709, "b": 4.446, "c": 8.294, "beta": 107.93}, "sites": [["Ba", "2m", 0.2611, 0, 0.7745], ["Ba", "2n", 0.2447, 0.5, 0.2258], ["Pd", "1a", 0, 0, 0], ["Pt", "1e", 0.5, 0.5, 0], ["Cl", "1f", 0, 0.5, 0.5], ["Cl", "1g", 0.5, 0, 0.5]], "relaxed_in": "r²SCAN+rVV10", "starting_structure": "a calculated one from the Alexandria database"}, "values": {"band_gap_eV": 0.0, "band_gap_with_spin_orbit_eV": null}, "ground_state": {"method": "r²SCAN+rVV10", "program": "dft", "energy_above_hull_meV_per_atom": 28, "band_gap_eV": 0.0, "band_gap_with_spin_orbit_eV": 0.0, "magnetic_order": "none"}, "notes_on_the_results": {"notes": ["HSE06 with spin–orbit coupling wasn't run, since so plain a metal would have no gap with it either."]}, "run_times": {"this_property": ["HSE06 single point with band energies (8 atoms, 54 k-points, bands at 12 k-points): 21 s on 16 vCPUs (Intel Xeon).", "HSE06 single point (8 atoms, 54 k-points): 29 s on 16 vCPUs (Intel Xeon).", "Together these used 13 vCPU-minutes."]}}